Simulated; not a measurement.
{"formula": "Sb2Te3", "space_group": "R-3m", "property": "point defect", "of": {"defect": "I on Te's site", "site": ["Te", "6c", 0, 0, 0.2148]}, "method": {"name": "DD-RSH-CAM supercell at one k-point, with the atoms relaxed from where r²SCAN+rVV10 left them after a search in PBEsol, and corrected for its size, with r²SCAN+rVV10's changes of energy in a larger supercell of 95 atoms", "program": "VASP 6.6.1, with our DFT code for the band gap and the permittivities, and pydefect 0.10.1 for the correction", "known_error": "Seventeen donors' levels were 0.19 eV from measured ones on average, but the six deeper than 0.1 eV were 0.4 off and the worst 1.7; those tests had no larger supercell and no relaxation in the hybrid."}, "notes": ["Those differ slightly, which adds to the error of any difference between the runs, and can by itself fail a check.", "A DX centre isn't ruled out, since the search has missed that deep state of charge −1 in other such donors. Only the nearest neighbours are listed, so longer bonds may be left out. An element's sites are numbered in the order in which the structure lists them.", "A shallow level's depth isn't the hybrid's own, since the model takes its mass and permittivity from the study in r²SCAN.", "The remaining notes are on the crystal's structure and ground state.", "The ground state's two gaps alone don't show whether spin–orbit coupling has inverted the bands.", "Without spin–orbit coupling, a narrow gap in r²SCAN+rVV10 of a compound of Sb, Te, Hg or Tl can be too wide as well as too narrow.", "With spin–orbit coupling a gap in r²SCAN+rVV10 is usually too narrow, unless the bands are inverted, so it needn't be nearer the real one than the gap without."], "caution": "Some of these results are doubtful; see the notes after them.", "structure": {"cell": {"a": 4.284, "c": 30.999}, "sites": [["Sb", "6c", 0, 0, 0.3971], ["Te", "3a", 0, 0, 0], ["Te", "6c", 0, 0, 0.2148]], "relaxed_in": "r²SCAN+rVV10", "starting_structure": "a measured one from the Crystallography Open Database"}, "values": {"host_band_gap_eV": 0.3, "stable_charges": [1, 0], "transition_levels": [{"charges": "+1/0", "above_valence_band_eV": 0.3, "below_conduction_band_eV": 0.0, "kind": "shallow donor"}]}, "ground_state": {"method": "r²SCAN+rVV10", "program": "our DFT code", "energy_above_hull_meV_per_atom": 0, "magnetic_order": "none"}, "notes_on_the_results": {"notes": ["Charges from +1 to −1 were calculated, in a supercell of 50 atoms whose images lie 11.3 Å apart. There, at one mean-value k-point, away from Γ, VASP relaxed 17 defect structures with PBEsol, and then, with r²SCAN+rVV10, the best at each charge that the defect held. A relaxation stops, often at its first step in the second functional, once it is predicted to gain under 4 meV more in the first or 8 meV in the second, and that gain is counted. One that runs out of steps may have up to 50 meV left. The size correction (after Kumagai and Oba) uses a static permittivity of 26 to over 200 by axis, from our DFT code's perturbation theory with r²SCAN. That functional gives this crystal a direct gap of only 0.31 eV, so the permittivity is a rough one, from a coarse k-mesh that avoids the points of high symmetry. Each of two sites of Te had its own search through the charges. The numbers here are for the site Te2, on which the defect costs least in r²SCAN+rVV10, to within 0.05 eV, at a charge of +1.", "VASP then relaxed the perfect cell and two of the defect's structures in DD-RSH-CAM, on the same lattice but without dispersion forces. The perfect cell's atoms moved by up to 0.05 Å, which gained 0.08 eV, and the defect's structures were given the same moves beforehand. The valence-band top is the perfect cell's highest level, moved by r²SCAN's step from its k-point to the true top. The gap of 0.30 eV is DD-RSH-CAM's by our DFT code on r²SCAN's structure, plus the 0.01 eV by which relaxing widened it at the cell's k-point. These values leave out spin–orbit coupling, which narrows the ground state's gap by 0.20 eV. DD-RSH-CAM's share of exact exchange falls from 100% at short range to 3% at long range, which is the inverse of the crystal's electronic permittivity, and is half way between at 0.4 Å.", "With r²SCAN+rVV10, VASP also relaxed the states that are stable or nearly so in a larger supercell, of 95 atoms whose images lie 14.9 Å apart, and corrected them likewise. That changed their energies by −0.02 eV at +1. DD-RSH-CAM wasn't run in that cell, and its energies at those charges are given the same changes.", "As the Fermi level rises through the gap, the defect's charge goes from +1 to 0. (+1/0) is shallow: no deeper state of its electron was found, and a hydrogen-like model with a calculated band mass of 0.27 free-electron masses binds it by under 0.01 eV. No negative state was found to be stable in the gap.", "Counting from the valence-band top, the study from r²SCAN+rVV10's energies, in HSE06's gap of 0.4 eV, has (+1/0) shallow, under 0.01 eV from the conduction-band bottom by a hydrogen-like model.", "At a charge of +1, it has 3 Sb at 3.23 to 3.25 Å and 2 Te at 3.90 to 3.94 Å, where Te had 3 Sb at 2.99 Å and 2 Te at 3.96 Å.", "In DD-RSH-CAM some of the charge is in a band at a charge of 0, so that state is left out.", "The defect's own relaxation in DD-RSH-CAM gained 0.02 eV at +1.", "The levels on the other site are only for information, and are from r²SCAN+rVV10's energies in the first supercell, counted from HSE06's valence-band top. On Te1 it costs 0.05 eV more in mid-gap, and has (+1/0) shallow, under 0.01 eV from the conduction-band bottom by a hydrogen-like model.", "These further numbers aren't settled. A state at a charge of 0 isn't counted, since some of the charge is in a band. If it is counted, then by DD-RSH-CAM's own states, at +1 and 0, (+1/0) lies 0.09 eV inside the conduction band. The energy of so spread an electron depends on the cell. At its one k-point, the perfect crystal's lowest empty level lies 0.10 eV above the conduction-band bottom, and the electron gains up to 0.05 eV by exchange with itself.", "The remaining notes are on the crystal's structure and ground state.", "Learned potentials relaxed some other structures of this formula and put them higher, and DFT didn't calculate them, so one may still be lower."]}, "run_times": {"this_property": ["Our DFT code, r²SCAN DFPT permittivity and Born charges with their ground state (5 atoms, 338 k-points, further k-points of its own for the field's response): 1.8 min on 16 vCPUs (Intel Xeon).", "Our DFT code, RPA@r²SCAN dielectric matrix at one q-point with its ground state (5 atoms, 4 k-points, 685 empty bands, 150 eV screening cutoff): 7 s on 16 vCPUs (AMD EPYC).", "Our DFT code, DD-RSH-CAM single point (5 atoms, 100 k-points): 27 s on 16 vCPUs (AMD EPYC).", "Our DFT code, DD-RSH-CAM's screened stand-in single point with band energies, 4 runs (5 atoms, 100 k-points): from 44 s (bands at 3 k-points) to 89 s (bands at 8 k-points) on 16 vCPUs (AMD EPYC), summing to 3.9 min.", "Our DFT code, r²SCAN single point, 2 runs (5 atoms): 3 s (64 k-points) and 5 s (338 k-points) on 4 vCPUs (AMD EPYC 9R45).", "Our DFT code, r²SCAN single point with band energies (5 atoms, 169 k-points, bands at 88 k-points): 3 s on 16 vCPUs (Intel Xeon).", "Our DFT code, r²SCAN single point with band energies, 4 runs (5 atoms): from 3 s (121 k-points, bands at 4 k-points) to 5 s (169 k-points, bands at 23 k-points) on 4 vCPUs, summing to 16 s.", "Our DFT code, HSE06 single point with band energies (5 atoms, 100 k-points, bands at 8 k-points): 64 s on 16 vCPUs (AMD EPYC).", "Our DFT code, r²SCAN DFPT permittivity and Born charges with their ground state (5 atoms, 50 k-points): 73 s on 4 vCPUs (AMD EPYC).", "Our DFT code, r²SCAN DFPT Γ-point phonons with their ground state (5 atoms, 50 k-points): 2.5 min on 4 vCPUs (AMD EPYC).", "pydefect, finite-size charge corrections, 17 runs: 2 to 5 s each on 4 vCPUs, summing to 49 s.", "Its runs, timed or not, include those on the perfect crystal, and the semilocal search for the defect's structures."]}}